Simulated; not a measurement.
{"formula": "Ca5As8", "space_group": "C2/m", "property": "band gap under pressure", "method": {"name": "r²SCAN+rVV10, from cells of slightly less and more volume with the shape and atoms relaxed, at 0 K", "program": "dft", "known_error": "In our tests of r²SCAN on nine mostly stiff crystals without moments, the gap's dE/d ln V was on average 1.0 eV from the measured one and its dE/dP 7 meV per GPa, though a soft crystal's error per GPa can be many times that."}, "caution": "The crystal's structure or ground state is in some doubt; see the notes after the results.", "structure": {"cell": {"a": 7.152, "b": 12.343, "c": 7.767, "beta": 107.89}, "sites": [["Ca", "2a", 0, 0, 0], ["Ca", "4g", 0, 0.3277, 0], ["Ca", "4h", 0, 0.1658, 0.5], ["As", "4i", 0.2596, 0, 0.7498], ["As", "4i", 0.4446, 0, 0.3295], ["As", "8j", 0.2439, 0.3376, 0.7467]], "relaxed_in": "r²SCAN+rVV10", "starting_structure": "a guess, made by putting other elements into another crystal's structure, and relaxing or resizing it with learned potentials"}, "values": {"gap_slope_with_pressure_meV_per_GPa": -44.6, "gap_slope_with_log_volume_eV": 2.25, "least_direct_gap_slope_with_log_volume_eV": 1.28, "hydrostatic_bulk_modulus_GPa": 50.4}, "ground_state": {"method": "r²SCAN+rVV10", "program": "dft", "energy_above_hull_meV_per_atom": 17, "band_gap_eV": 0.81, "magnetic_order": "none"}, "notes_on_the_results": {"notes": ["With 2% less and more volume (steps of 0.02 in ln V), and the shape and atoms relaxed, the pressure changes by +1.05 and −0.96 GPa, which is a bulk modulus of 50.4 GPa. Each 1% of volume changes a by 0.33%, b by 0.33% and c by 0.35%, and the angles too.", "The r²SCAN+rVV10 gap changes by −46 meV when squeezed and by +44 meV when stretched, so dE/d ln V is 2.25 eV and dE/dP is −44.6 meV per GPa.", "The least direct gap changes by −27 meV when squeezed and by +24 meV when stretched, so its dE/d ln V is 1.28 eV and its dE/dP is −25.3 meV per GPa.", "The remaining notes are on the crystal's structure and ground state.", "At its size, the gap in r²SCAN+rVV10 is typically 20 to 40% too narrow, by our tests, and can be under half the real one."]}, "run_times": {"this_property": ["r²SCAN+rVV10 relaxation in a fixed cell, 7 runs (13 atoms, 135 k-points): from 12 s (3 steps) to 36 s (5 steps) on 16 vCPUs, summing to 2.2 min.", "r²SCAN+rVV10 single point with band energies, 3 runs (13 atoms, 84 k-points, bands at 59 k-points): 8 to 19 s each on 16 vCPUs, summing to 45 s.", "Together these used 47 vCPU-minutes."]}}